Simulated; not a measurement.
{"formula": "SnF2", "space_group": "P2_12_12_1", "property": "elastic stiffness", "method": {"name": "r²SCAN, from the stresses under strains of about 1% with the atoms relaxed, at 0 K", "program": "dft", "known_error": "In our tests of r²SCAN on semiconductors and insulators without moments, the bulk modulus was typically 6% from the measured one (167 crystals), and the shear modulus 4%, mostly too high (57)."}, "notes": ["The constants are the independent ones, in Voigt's notation, with x along a and y in the plane of a and b.", "The first three moduli are a polycrystal's, as Hill's means of Reuss's and Voigt's bounds, and they give the sound speeds and the Debye temperature. The hydrostatic bulk modulus is a single crystal's, in the limit of zero pressure. The minimum conductivity is Cahill's estimate of what vibrations alone would carry in the same solid fully disordered, at high temperature, and isn't the crystal's.", "An elastically stable crystal can still have unstable vibrations.", "The values leave out spin–orbit coupling.", "The remaining notes are on the crystal's structure and ground state.", "A real form can lie above another if it is made at high pressure or temperature. DFT can also misrank two forms, as r²SCAN puts rutile above anatase, and hcp Co above bcc.", "The gap of a halide in r²SCAN is typically 25 to 35% too narrow, by our tests."], "caution": "Some of these results are doubtful; see the notes after them.", "values": {"bulk_modulus_GPa": 13.4, "shear_modulus_GPa": 5.1, "young_modulus_GPa": 13.6, "poisson_ratio": 0.33, "elastically_stable": true, "elastic_constants_GPa": {"C11": 18.4, "C12": 20.5, "C13": 5.1, "C22": 28.3, "C23": 8.6, "C33": 22.8, "C44": 8.6, "C55": 2.2, "C66": 13.3}, "density_g_per_cm3": 4.75, "hydrostatic_bulk_modulus_GPa": 11.4, "bulk_modulus_bounds_GPa": [11.4, 15.3], "shear_modulus_bounds_GPa": [3.0, 7.2], "universal_anisotropy_index": 7.2, "bulk_over_shear_modulus": 2.62, "young_moduli_along_x_y_z_GPa": [3.5, 5.1, 19.8], "linear_compressibilities_along_x_y_z_per_TPa": [90.2, -42.0, 39.5], "longitudinal_sound_speed_km_per_s": 2.06, "transverse_sound_speed_km_per_s": 1.04, "mean_sound_speed_km_per_s": 1.16, "debye_temperature_K": 131, "minimum_lattice_thermal_conductivity_W_per_m_K": 0.33}, "measured": ["Measured on SnF2 (monoclinic, C2/c): Debye temperature 198.4 K (single crystal, 293 K, from elastic constants, from Hill average velocities).", "Measured on SnF2 (monoclinic, C2/c): Poisson's ratio 0.216 (single crystal, 293 K, Hill average of single-crystal constants, ultrasonic pulse).", "Measured on SnF2 (monoclinic, C2/c): bulk modulus 17.19 GPa (single crystal, 293 K, adiabatic, Hill average of single-crystal constants, ultrasonic pulse).", "Measured on SnF2 (monoclinic, C2/c): density 4.85 g/cm³.", "Measured on SnF2 (monoclinic, C2/c): density 4.87 g/cm³ (293 K).", "Measured on SnF2 (C2/c): density 4.85 g/cm³ (293 K).", "Measured on SnF2 (monoclinic, C2/c): shear modulus 12.06 GPa (single crystal, 293 K, Hill average of single-crystal constants, ultrasonic pulse)."], "structure": {"cell": {"a": 4.943, "b": 5.164, "c": 8.584}, "sites": [["Sn", "4a", 0.2446, -0.0005, 0.3773], ["F", "4a", 0.0437, 0.6252, 0.4698], ["F", "4a", 0.1039, 0.2637, 0.7159]], "relaxed_in": "r²SCAN", "starting_structure": "a calculated one from the Materials Project"}, "ground_state": {"method": "r²SCAN", "program": "dft", "energy_above_hull_meV_per_atom": 8, "magnetic_order": "none"}, "notes_on_the_results": {"notes": ["The crystal is so anisotropic that its polycrystal's shear modulus, and what follows from that, is only a rough guide.", "The remaining notes are on the crystal's structure and ground state.", "The crystal lies 8 meV per atom above another structure of this formula, one from our own calculations in space group Pbcn."]}, "run_times": {"this_property": ["r²SCAN relaxation in a fixed cell for the elastic constants, 7 runs (12 atoms, 90 k-points): from 6 s (1 step) to 17 s (6 steps) on 16 vCPUs (AMD EPYC), summing to 1.7 min."]}}